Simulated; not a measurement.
{"formula": "CaY3Ti4O12", "space_group": "P1", "property": "relaxed structure and formation energy", "method": {"name": "r²SCAN+U (U = 1.4 eV on Ti)", "program": "dft", "known_error": "On oxides and halides with a U in our tests, it missed measured formation enthalpies by 0.03 eV per atom and volumes by 1% on average. Its competing phases and elements may have used any of our builds. Put on one zero, their energies agreed within 0.13 meV per atom in nine of ten, but about one magnetic run in fifty ended in another state."}, "notes": ["A learned potential took the relaxation's first steps, and DFT finished it. No distortion of lower symmetry was looked for, except any that an order of spins or orbitals brings, so the crystal may be unstable against one.", "The hull is built from a list of measured and predicted phases of these elements, in the same method. Most of those were relaxed by a learned potential and then loosely by DFT, which in a few left the potential's cell as it was.", "The energies of the metals with a U, and of O₂, F₂ and Cl₂, each have a shift that is fitted to measured formation enthalpies.", "A label such as Y1 counts that element's sites, in the structure's order.", "The formation energy is relative to fcc Ca, hcp Y (ferromagnetic in r²SCAN, unlike the real metal; the moments lower that metal by about 40 meV per Y atom), Ti's fitted energy and O₂'s fitted energy.", "In our tests on six oxides and oxyhalides of Ti or V with one d electron, the gap in r²SCAN with a U was 0.1 to 0.7 eV too narrow in three, but about 0.8 too wide in the three whose measured gaps are only 0.1 to 0.2 eV.", "r²SCAN+U can choose the wrong magnetic order, or give one to a crystal that really has none.", "A U can give moments to a compound with one d electron that really has none, as it does the metal SrVO₃, and VO₂, whose ions really pair.", "With a U, an order of the d orbitals can distort a crystal far more than it really does."], "caution": "Some of these results are doubtful; see the notes after them.", "values": {"formation_energy_eV_per_atom": -3.563, "energy_above_hull_meV_per_atom": 0, "band_gap_eV": 0.89, "gap_is_direct": false, "least_direct_gap_eV": 0.9, "density_g_per_cm3": 4.96, "volume_Å3_per_atom": 11.56, "magnetic_order": "ferromagnetic", "kind_of_order_is_decided_in_this_method": true, "net_moment_μB_per_formula_unit": 3.0, "dimensions_of_bonding": 3, "is_polar": true, "nearest_neighbours_Å": {"Ti–O": 1.92, "Y–O": 2.23, "Ca–O": 2.29}, "neighbours": {"Ca": "8 O at 2.29 to 2.80 Å [1 more O at 3.19 Å]", "Y1, Y2 and Y3": "8 O at 2.23 to 2.81 Å [1 more O at 3.24 to 3.28 Å]", "Ti1, Ti2 and Ti4": "6 O at 1.96 to 2.11 Å [TiO₆ octahedron, angles 86 to 94°]", "Ti3": "6 O at 1.92 to 2.02 Å [TiO₆ octahedron, angles 86 to 95°]", "O1 and O6": "2 Ti at 1.92 to 2.06 Å, 1 Y at 2.24 to 2.30 Å and 1 Ca at 2.29 to 2.39 Å", "O2 and O3": "2 Ti at 1.99 to 2.11 Å, 2 Y at 2.28 to 2.50 Å and 1 Ca at 2.71 to 2.80 Å", "O4": "2 Ti at 2.00 and 2.10 Å and 3 Y (1 at 2.30, 1 at 2.51 and 1 at 2.67 Å)", "O5": "2 Ti at 2.02 and 2.10 Å (144° apart) and 3 Y (1 at 2.31, 1 at 2.45 and 1 at 2.81 Å)", "O7 and O12": "2 Ti at 1.99 to 2.09 Å and 2 Y at 2.23 to 2.32 Å", "O8 and O9": "2 Ti at 1.98 to 2.07 Å, 2 Y (1 at 2.27 to 2.29 and 1 at 2.59 to 2.67 Å) and 1 Ca at 2.63 to 2.65 Å", "O10 and O11": "2 Ti at 1.94 to 2.09 Å (149° apart), 1 Ca at 2.33 to 2.35 Å and 2 Y at 2.49 to 2.74 Å"}, "shortest_distances_of_other_pairs_Å": {"Y–Ti": 3.07, "Ca–Ti": 3.09, "Ca–Y": 3.73, "Y–Y": 3.74, "Ti–Ti": 3.8}, "lowest_mixture_of_other_formulas": [{"formula": "YTiO3", "space_group": "Pnma", "share_of_atoms": 0.5, "formation_energy_eV_per_atom": -3.595, "structure_is_from": "the Materials Project"}, {"formula": "CaYTi2O6", "space_group": "Pc", "share_of_atoms": 0.5, "formation_energy_eV_per_atom": -3.527, "structure_is_from": "the Materials Project"}], "energy_above_that_mixture_meV_per_atom": -2}, "structure": {"cell": {"a": 5.355, "b": 5.63, "c": 7.667, "alpha": 89.85, "beta": 89.94, "gamma": 89.98}, "sites": [["Ca", "1a", 0, 0, 0], ["Y", "1a", 0.0318, 0.1327, 0.495], ["Y", "1a", 0.4949, 0.6298, 0.4961], ["Y", "1a", 0.5336, 0.4926, 0.0014], ["Ti", "1a", 0.0121, 0.564, 0.7501], ["Ti", "1a", 0.0117, 0.5647, 0.2465], ["Ti", "1a", 0.5156, 0.0604, 0.7511], ["Ti", "1a", 0.5167, 0.0607, 0.2469], ["O", "1a", 0.1291, 0.5933, 0.9908], ["O", "1a", 0.2132, 0.8724, 0.3065], ["O", "1a", 0.2181, 0.8699, 0.6824], ["O", "1a", 0.3154, 0.3718, 0.3014], ["O", "1a", 0.3207, 0.3532, 0.6829], ["O", "1a", 0.4137, 0.0998, 0.9893], ["O", "1a", 0.6326, 0.0192, 0.505], ["O", "1a", 0.6906, 0.7569, 0.8022], ["O", "1a", 0.7003, 0.7428, 0.2008], ["O", "1a", 0.8034, 0.2578, 0.8019], ["O", "1a", 0.8124, 0.2549, 0.1998], ["O", "1a", 0.9004, 0.5245, 0.504]], "relaxed_in": "r²SCAN+U (U = 1.4 eV on Ti)", "before_relaxation": {"source": "a calculated one from the Materials Project", "space_group": "Pm", "cell": {"a": 5.352, "b": 7.72, "c": 5.648, "beta": 90.09}, "sites": [["Ca", "1a", 0, 0, 0], ["Y", "1a", 0.4638, 0, 0.5067], ["Y", "1b", 0.502, 0.5, 0.3689], ["Y", "1b", 0.966, 0.5, 0.87], ["Ti", "2c", 0.482, 0.2473, 0.9388], ["Ti", "2c", 0.9859, 0.2477, 0.4372], ["O", "1a", 0.5766, 0, 0.9036], ["O", "1a", 0.8767, 0, 0.4082], ["O", "1b", 0.0915, 0.5, 0.4758], ["O", "1b", 0.3724, 0.5, 0.9765], ["O", "2c", 0.1835, 0.2001, 0.7335], ["O", "2c", 0.2973, 0.1999, 0.2453], ["O", "2c", 0.6797, 0.3069, 0.6388], ["O", "2c", 0.7873, 0.3108, 0.1385]]}}, "notes_on_the_results": {"notes": ["The crystal's relaxation began in space group Pm with 20 atoms in the primitive cell, and didn't keep that symmetry.", "Another structure of this formula, one from the Materials Project in space group Pm, lies 5 meV per atom above the crystal, which counts as a tie, and has nearly the same volume.", "Occupations of the d shells' natural orbitals, out of 1 for each spin, with U = 1.4 eV on Ti: Ti3, majority 0.30, 0.29, 0.23, 0.19, 0.17 and minority 0.29, 0.28, 0.16, 0.15, 0.14; Ti4, majority 0.92, 0.25, 0.20, 0.16, 0.12 and minority 0.23, 0.19, 0.11 × 2, 0.08; Ti1, majority 0.92, 0.26, 0.20, 0.14, 0.12 and minority 0.23, 0.19, 0.11 × 2, 0.08; Ti2, majority 0.93, 0.25, 0.21, 0.15, 0.11 and minority 0.23, 0.20, 0.11, 0.10, 0.08.", "The electrons with a U may settle in several states, and this is the lowest that a search found in this cell. The orbitals with a U have less symmetry than the starting structure, and the atoms were free to follow.", "The band gap is indirect, from the zone-boundary point k = (0.5, 0, 0.5) to Γ. Both edges of the gap belong to the majority spin. The least direct gap within one spin lies at the zone-boundary point k = (0.5, 0, 0.5). Here k is in the reciprocal axes of the conventional cell."]}, "run_times": {"relaxation_and_ground_state": ["The learned potential PET-MAD, first guess at the structure, which DFT may not use (20 atoms): 13 s on 4 vCPUs (AMD EPYC).", "r²SCAN+U single point, 7 runs (20 atoms): from 20 s (90 k-points, light settings) to 2.7 min (80 k-points, light settings) on 4 vCPUs, summing to 7.0 min.", "r²SCAN+U single point, 118 runs: from 11 s (20 atoms, 80 k-points, light settings) to 4.6 min (40 atoms, 100 k-points, spin-polarised) on 16 vCPUs, summing to 2.2 h.", "r²SCAN+U search for the lowest filling of the orbitals, 4 runs (20 atoms, 12 k-points, spin-polarised, light settings): 30 s to 2.8 min each on 4 vCPUs, summing to 6.9 min.", "r²SCAN+U search for the lowest filling of the orbitals (20 atoms, 12 k-points, spin-polarised, light settings): 6 s on 16 vCPUs (Intel Xeon).", "r²SCAN+U relaxation, 12 runs (spin-polarised): from 28 s (20 atoms, 80 k-points, 2 steps) to 5.2 min (40 atoms, 50 k-points, 6 steps) on 16 vCPUs, summing to 29 min.", "r²SCAN+U single point, 16 runs (spin-polarised, light settings): from 39 s (20 atoms, 90 k-points) to 78 s (40 atoms, 45 k-points) on 16 vCPUs, summing to 14 min.", "r²SCAN+U single point with band energies, 3 runs (20 atoms, 180 k-points, spin-polarised): from 68 s (bands at 15 k-points) to 94 s (bands at 275 k-points) on 16 vCPUs (Intel Xeon), summing to 4.2 min.", "Together these used 49 vCPU-hours."]}}